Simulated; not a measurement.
{"subject": "Diffusion of one S adatom on Ir(111)", "series": ["Adatoms on Ir(111), in which the adatom changes", "S adatoms on metals' close-packed faces, in which the substrate's metal changes"], "substrate": "The cell has Ir₆₄ and one adatom, in 10.84 × 10.84 Å at 60°, and is 22.1 Å high. It was cut from the fcc crystal (a = 3.834 Å in r²SCAN+rVV10), with close-packed rows along x, and its lowest 32 atoms are held. The clean slab was relaxed in each semilocal method, also from one random shake, which found nothing lower by over 0.02 eV. No other reconstruction was tried, whatever the real face does.", "method": {"r²SCAN+rVV10": "Plane-wave PAW in the DFT code, with a cutoff of 570 eV (the middle of a smooth one), 3 × 3 k-points centred on Γ, Gaussian smearing of 0.15 eV extrapolated to zero, and a dipole correction. Sites and saddles were run without spin, unless a test of each found a lower magnetic state. Each site and saddle is converged to 0.03 eV/Å on DFT's own forces, and each saddle's DFT curvature along its path is negative or nearly zero, unless a doubt says otherwise. Forces had an SCF tolerance of 1e-6 eV an atom, which is looser than the default. Each energy had the default, and the program's search for lower electronic states.", "PBEsol": "Converged in the same way at its own lattice constant (-0.1%), with a cutoff of 420 eV. Its points began at r²SCAN+rVV10's, and it had no search of its own for other sites or paths.", "RPBE": "Converged in the same way at its own lattice constant (+1.4%), with a cutoff of 420 eV. Its points began at r²SCAN+rVV10's, and it had no search of its own for other sites or paths.", "search": "The learned potential PET-MAD-S v1.6.0 and then PET-OMat-S v1.0.0, corrected to this case's 12 r²SCAN+rVV10 points, proposed the structures. From 6 unlike places it found 2 sites and traced 2 paths between sites. Exchange with the surface's atoms isn't covered. Every energy here is DFT's, but which sites a saddle joins, and the stability of each point in other directions, rest on that corrected potential.", "left_out": "The energies have no zero-point or thermal part, and no spin–orbit coupling. The cell is neutral, and the surface has no defects but those named."}, "known_errors": ["Against 87 measured barriers on flat faces, mostly of metals, r²SCAN+rVV10's median error is 26% (0.08 eV), more often too high than too low, which misses our mark of 20%. Between cases that share an adatom or a substrate and differ by over 0.1 eV, it has the right order in 169 of 186 pairs, with a mean error of 47% of the mean difference. The measurements have errors too, and those of different laboratories sometimes differ severalfold. On the 67 that all three have, the median errors are 25% in r²SCAN+rVV10, 26% in PBEsol and 19% in RPBE.", "Against 26 measured adsorption energies of metal atoms, nearly all on metals, r²SCAN+rVV10's median error is 26% (0.53 eV; always guessing the measured median gives 15%), and it binds too strongly in 21. That misses our mark of 10%.", "A harder search from other starts, begun on another potential, was made for 24 random cases of this sort. It changed none of 31 barriers by over 0.03 eV, and 2 more had a value in only one of the searches. Rearranged structures are only met by chance, and it met one over 0.1 eV below the usual search's lowest in 1 of those cases. In one its lowest site was 1.6 eV (20%) higher.", "In 15 random cases on flat metals, two more layers with a finer k-mesh and more vacuum changed barriers by a mean of 0.01 eV (2% of their mean size) and at most 0.03 eV, and adsorption energies by a mean of 0.04 eV (1% or less of their mean size) and at most 0.14 eV. In 1 case the larger cell gave no barrier. In one more the two cells' lowest sites were unlike structures, 2.8 eV apart.", "In 11 random cases on flat metals, a wider cell changed barriers by a mean of 0.01 eV (3% of their mean size) and at most 0.07 eV, and adsorption energies by a mean of 0.04 eV (1% of their mean size) and at most 0.11 eV. In one more the two cells' lowest sites were unlike structures, 1.1 eV apart."], "meanings": "An adsorption energy is from the clean slab and the free atom, and is negative where the atom binds. A barrier for hopping is the highest saddle on the lowest route that was found from the adatom's lowest site to a copy of it, less that site's energy. A structure counts as rearranged, and not as a site, if an atom of the slab has left its place, or if the adatom lies over 2 Å below where it would touch the slab from above (by covalent radii).", "energies_eV": {"barrier for hopping, in the easiest direction": {"r²SCAN+rVV10": 0.711, "PBEsol": 0.686, "RPBE": 0.642}, "adsorption energy": {"r²SCAN+rVV10": -5.569, "PBEsol": -5.836, "RPBE": -4.836}}, "agreement_between_methods": ["The barrier for hopping spans 0.069 eV among these 3 methods, or 10% of their mean size.", "The adsorption energy spans 1.000 eV among these 3 methods, or 18% of their mean size.", "They agree on the sign of each energy that more than one of them gives."], "rates_per_second": {"about": "At 25, 100, 250 and 400 °C, for crossing one copy of that saddle from the site that its barrier counts from, by transition-state theory with no tunnelling or recrossing. Every method takes r²SCAN+rVV10's prefactors, which treat the adatom alone, on a held slab, as a quantum harmonic oscillator. The prefactors haven't been checked against measurements, and an error of 0.1 eV in a barrier changes a rate 49-fold at 25 °C and 5.6-fold at 400 °C.", "hopping, in the easiest direction": {"prefactor": "7.5e12, 7.4e12, 7.2e12, 7.2e12 (from vibrations of 7.6, 7.6 and 11.2 THz at the site, and 8.4 and 10.8 THz across the saddle)", "r²SCAN+rVV10": "7.2e0, 1.8e3, 1.0e6, 3.4e7", "PBEsol": "1.9e1, 4.0e3, 1.8e6, 5.3e7", "RPBE": "1.1e2, 1.6e4, 4.7e6, 1.1e8", "fastest_over_slowest": "15, 8.5, 4.6, 3.3"}}, "routes_in_r²SCAN+rVV10": {"barrier for hopping, in the easiest direction": "Routes of this height span the whole plane. On the corrected potential one of them has 2 moves, of 1.6 and 1.6 Å, and advances by (-2.7, 0.0) Å."}, "sites_and_saddles_in_r²SCAN+rVV10": {"lowest site": {"place": "an fcc hollow (above no atom of the second layer)", "nearest_neighbours_A": "3 Ir at 2.29", "height_over_the_clean_slab's_outermost_atom_A": 1.71, "most_displaced_atom_of_the_slab": "Ir, by 0.09 Å", "adatom's_Bader_charge_e": -0.25, "adatom's_Hirshfeld_moment_muB": 0.0, "change_in_the_work_function_eV": -0.11, "atoms_around_the_adatom_A": "S 0.00 0.00 0.00; Ir 0.00 1.61 -1.63; Ir 1.39 -0.80 -1.63; Ir -1.39 -0.80 -1.63; Ir -2.75 1.59 -1.71; Ir 2.75 1.59 -1.71; Ir 0.00 -3.18 -1.71; Ir 1.35 0.78 -3.87; Ir -1.35 0.78 -3.88; Ir 0.00 -1.56 -3.87"}, "saddle of the hop": {"energy_over_the_lowest_site_eV": 0.711, "place": "a bridge", "nearest_neighbours_A": "2 Ir at 2.24", "height_over_the_clean_slab's_outermost_atom_A": 1.79, "most_displaced_atom_of_the_slab": "Ir, by 0.08 Å", "adatom's_Bader_charge_e": -0.26, "adatom's_Hirshfeld_moment_muB": 0.0, "change_in_the_work_function_eV": -0.08, "adatom's_rough_share_of_the_motion_along_the_path": 0.89, "atoms_around_the_adatom_A": "S 0.00 0.00 0.00; Ir 1.42 0.02 -1.74; Ir -1.42 0.02 -1.74; Ir 0.00 -2.35 -1.76; Ir 0.00 2.39 -1.77; Ir -2.74 -2.35 -1.80; Ir 2.74 -2.35 -1.80; Ir 0.00 -0.77 -3.97; Ir -2.74 2.39 -1.80; Ir 2.74 2.39 -1.80"}, "other site 1": {"energy_over_the_lowest_site_eV": 0.078, "place": "an hcp hollow (above an atom of the second layer)", "nearest_neighbours_A": "3 Ir at 2.29", "height_over_the_clean_slab's_outermost_atom_A": 1.71, "most_displaced_atom_of_the_slab": "Ir, by 0.10 Å", "adatom's_Bader_charge_e": -0.24, "adatom's_Hirshfeld_moment_muB": 0.0, "change_in_the_work_function_eV": -0.11, "atoms_around_the_adatom_A": "S 0.00 0.00 0.00; Ir 1.40 0.81 -1.62; Ir -1.40 0.81 -1.62; Ir 0.00 -1.61 -1.63; Ir 0.00 3.17 -1.72; Ir 2.75 -1.59 -1.72; Ir -2.75 -1.59 -1.72; Ir 0.00 0.00 -3.89"}}, "clean_surface": {"work_function_eV": {"r²SCAN+rVV10": 5.57, "PBEsol": 5.57, "RPBE": 5.31}, "top_layer's_d_band_centre_from_the_Fermi_level_eV": {"r²SCAN+rVV10": {"Ir": -2.32}}}, "free_atom": {"moment_muB": {"r²SCAN+rVV10": 2.0, "PBEsol": 2.0, "RPBE": 2.0}}, "run_times": ["r²SCAN+rVV10 relaxation of a bulk metal in the DFT code (1 atoms): 12 s on 8 vCPUs (AMD EPYC).", "r²SCAN+rVV10 relaxation of a clean slab (64 atoms): 551 s on 16 vCPUs (AMD EPYC).", "search for sites and paths on the learned potential PET-MAD-S v1.6.0 (65 atoms): 64 s on 8 vCPUs (Intel Xeon).", "r²SCAN+rVV10 single points that steer the search in the DFT code, 2 runs (65 atoms): 72 to 350 s each on 16 vCPUs (AMD EPYC 9755, Intel Xeon).", "search for sites and paths on the learned potential PET-OMat-S v1.0.0, corrected to the DFT points so far, 3 runs (65 atoms): 59 to 129 s each on 8 vCPUs (AMD EPYC).", "r²SCAN+rVV10 points that settle a minimum, and its search for lower states, in the DFT code, 2 runs (65 atoms): 541 to 1,675 s each on 16 vCPUs (AMD EPYC, Intel Xeon).", "r²SCAN+rVV10 points that settle a saddle, and its search for lower states, in the DFT code (65 atoms): 1,400 s on 16 vCPUs (Intel Xeon).", "r²SCAN+rVV10 single point of a clean slab, with the search for lower states, in the DFT code (64 atoms): 474 s on 16 vCPUs (AMD EPYC).", "r²SCAN+rVV10 states of a free atom in the DFT code (1 atoms): 321 s on 8 vCPUs (AMD EPYC).", "r²SCAN+rVV10 single points for the adatom's vibrations in the DFT code, 2 runs (65 atoms): 304 to 509 s each on 16 vCPUs (AMD EPYC, AMD EPYC 9755).", "PBEsol relaxation of a bulk metal in the DFT code (1 atoms): 8 s on 8 vCPUs (AMD EPYC).", "PBEsol relaxation of a clean slab, 2 runs (64 atoms): 17 to 185 s each on 16 vCPUs (AMD EPYC).", "PBEsol single point of a clean slab, with the search for lower states, in the DFT code (64 atoms): 175 s on 16 vCPUs (AMD EPYC).", "PBEsol states of a free atom in the DFT code (1 atoms): 37 s on 8 vCPUs (AMD EPYC).", "PBEsol points that settle a minimum, and its search for lower states, in the DFT code, 2 runs (65 atoms): 201 to 220 s each on 16 vCPUs (AMD EPYC, Intel Xeon).", "PBEsol points that settle a saddle, and its search for lower states, in the DFT code (65 atoms): 649 s on 16 vCPUs (Intel Xeon).", "RPBE relaxation of a bulk metal in the DFT code (1 atoms): 9 s on 8 vCPUs (AMD EPYC).", "RPBE relaxation of a clean slab, 2 runs (64 atoms): 16 to 190 s each on 16 vCPUs (AMD EPYC).", "RPBE single point of a clean slab, with the search for lower states, in the DFT code (64 atoms): 210 s on 16 vCPUs (AMD EPYC).", "RPBE states of a free atom in the DFT code (1 atoms): 31 s on 8 vCPUs (AMD EPYC).", "RPBE points that settle a minimum, and its search for lower states, in the DFT code, 2 runs (65 atoms): 253 to 300 s each on 16 vCPUs (AMD EPYC, Intel Xeon).", "RPBE points that settle a saddle, and its search for lower states, in the DFT code (65 atoms): 310 s on 16 vCPUs (Intel Xeon)."]}